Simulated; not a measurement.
{"formula": "Ba7Cl2F12", "space_group": "P-6", "property": "infrared spectrum", "method": {"name": "r²SCAN, from the harmonic vibrations at Γ and the Born charges", "program": "dft", "known_error": "In our tests of r²SCAN on 200 measured infrared and Raman lines of 41 crystals, half of the frequencies were within 1.6% and nine in ten within 7%, soft ones worst, but no intensity was compared with a measurement."}, "notes": ["By symmetry, the optical modes are 12A′ + 6E″, seen in Raman spectra alone; 8A″, seen in infrared spectra alone; and 14E′, seen in both Raman and infrared spectra.", "Only a few kinds of bond are examined in naming a mode's motion, so it may also stretch others.", "The lines are at their harmonic, transverse frequencies. Stability away from Γ wasn't calculated. Intensities are areas, averaged over directions and for a mole of the formula as it's written. A relative one has the largest as 100, and is null where symmetry forbids the line. Brackets give the direction of the field that is absorbed. Only the main shares of the kinetic energy are given.", "The remaining notes are on the crystal's structure and ground state.", "The gap of a halide in r²SCAN is typically 25 to 35% too narrow, by our tests."], "structure": {"cell": {"a": 10.638, "c": 4.166}, "sites": [["Ba", "1a", 0, 0, 0], ["Ba", "3j", 0.409, 0.1095, 0], ["Ba", "3k", 0.1128, 0.7112, 0.5], ["Cl", "1c", "1/3", "2/3", 0], ["Cl", "1f", "2/3", "1/3", 0.5], ["F", "3j", 0.1217, 0.2767, 0], ["F", "3j", 0.4314, 0.3688, 0], ["F", "3k", 0.0494, 0.4358, 0.5], ["F", "3k", 0.2159, 0.1179, 0.5]], "relaxed_in": "r²SCAN", "starting_structure": "a calculated one from the Materials Project"}, "values": {"infrared_active_lines": 22, "strongest_line_cm-1": 193, "its_intensity_km_per_mol": 981, "total_intensity_km_per_mol": 4621, "highest_polar_longitudinal_frequency_cm-1": 355, "lines": [{"frequency_cm-1": 42, "symmetry": "A″ (∥ c)", "relative_intensity": 0, "raman_active": false, "kinetic_energy": "Ba 97%"}, {"frequency_cm-1": 60, "symmetry": "E″", "relative_intensity": null, "raman_active": true, "kinetic_energy": "Ba 91%"}, {"frequency_cm-1": 67, "symmetry": "A′", "relative_intensity": null, "raman_active": true, "kinetic_energy": "Ba 86%"}, {"frequency_cm-1": 73, "symmetry": "E″", "relative_intensity": null, "raman_active": true, "kinetic_energy": "Ba 87%"}, {"frequency_cm-1": 74, "symmetry": "E′ (⊥ c)", "relative_intensity": 1, "raman_active": true, "kinetic_energy": "Ba 87%"}, {"frequency_cm-1": 80, "symmetry": "A″ (∥ c)", "relative_intensity": 6, "raman_active": false, "kinetic_energy": "Ba 87%"}, {"frequency_cm-1": 80, "symmetry": "A′", "relative_intensity": null, "raman_active": true, "kinetic_energy": "Ba 88%"}, {"frequency_cm-1": 87, "symmetry": "E′ (⊥ c)", "relative_intensity": 2, "raman_active": true, "kinetic_energy": "Ba 87%"}, {"frequency_cm-1": 112, "symmetry": "E′ (⊥ c)", "relative_intensity": 19, "raman_active": true, "kinetic_energy": "F 64%, Ba 25%", "motion": "stretches Ba–F"}, {"frequency_cm-1": 124, "symmetry": "A″ (∥ c)", "relative_intensity": 0, "raman_active": false, "kinetic_energy": "Cl 86%"}, {"frequency_cm-1": 125, "symmetry": "E′ (⊥ c)", "relative_intensity": 48, "raman_active": true, "kinetic_energy": "Cl 68%, Ba 22%"}, {"frequency_cm-1": 126, "symmetry": "A′", "relative_intensity": null, "raman_active": true, "kinetic_energy": "Ba 91%"}, {"frequency_cm-1": 128, "symmetry": "E′ (⊥ c)", "relative_intensity": 5, "raman_active": true, "kinetic_energy": "Cl 45%, Ba 38%, F 18%"}, {"frequency_cm-1": 132, "symmetry": "A′", "relative_intensity": null, "raman_active": true, "kinetic_energy": "Ba 86%"}, {"frequency_cm-1": 134, "symmetry": "E′ (⊥ c)", "relative_intensity": 11, "raman_active": true, "kinetic_energy": "Ba 66%, Cl 20%"}, {"frequency_cm-1": 137, "symmetry": "A″ (∥ c)", "relative_intensity": 45, "raman_active": false, "kinetic_energy": "Cl 75%"}, {"frequency_cm-1": 140, "symmetry": "A″ (∥ c)", "relative_intensity": 30, "raman_active": false, "kinetic_energy": "F 64%, Cl 22%", "motion": "stretches Ba–F"}, {"frequency_cm-1": 143, "symmetry": "E″", "relative_intensity": null, "raman_active": true, "kinetic_energy": "F 94%", "motion": "stretches Ba–F"}, {"frequency_cm-1": 151, "symmetry": "E′ (⊥ c)", "relative_intensity": 5, "raman_active": true, "kinetic_energy": "Ba 54%, Cl 23%, F 23%"}, {"frequency_cm-1": 165, "symmetry": "A′", "relative_intensity": null, "raman_active": true, "kinetic_energy": "F 96%", "motion": "stretches Ba–F"}, {"frequency_cm-1": 188, "symmetry": "A′", "relative_intensity": null, "raman_active": true, "kinetic_energy": "F 90%", "motion": "stretches Ba–F"}, {"frequency_cm-1": 193, "symmetry": "E′ (⊥ c)", "relative_intensity": 100, "raman_active": true, "kinetic_energy": "F 90%", "motion": "stretches Ba–F"}, {"frequency_cm-1": 195, "symmetry": "E″", "relative_intensity": null, "raman_active": true, "kinetic_energy": "F 95%", "motion": "stretches Ba–F"}, {"frequency_cm-1": 201, "symmetry": "A″ (∥ c)", "relative_intensity": 26, "raman_active": false, "kinetic_energy": "F 91%", "motion": "stretches Ba–F"}, {"frequency_cm-1": 201, "symmetry": "A′", "relative_intensity": null, "raman_active": true, "kinetic_energy": "F 89%", "motion": "stretches Ba–F"}, {"frequency_cm-1": 213, "symmetry": "E′ (⊥ c)", "relative_intensity": 56, "raman_active": true, "kinetic_energy": "F 90%", "motion": "stretches Ba–F"}, {"frequency_cm-1": 221, "symmetry": "E′ (⊥ c)", "relative_intensity": 19, "raman_active": true, "kinetic_energy": "F 89%", "motion": "stretches Ba–F"}, {"frequency_cm-1": 222, "symmetry": "A′", "relative_intensity": null, "raman_active": true, "kinetic_energy": "F 94%", "motion": "stretches Ba–F"}, {"frequency_cm-1": 229, "symmetry": "E″", "relative_intensity": null, "raman_active": true, "kinetic_energy": "F 93%", "motion": "stretches Ba–F"}, {"frequency_cm-1": 230, "symmetry": "A″ (∥ c)", "relative_intensity": 42, "raman_active": false, "kinetic_energy": "F 93%", "motion": "stretches Ba–F"}, {"frequency_cm-1": 235, "symmetry": "A′", "relative_intensity": null, "raman_active": true, "kinetic_energy": "F 97%", "motion": "stretches Ba–F"}, {"frequency_cm-1": 245, "symmetry": "A′", "relative_intensity": null, "raman_active": true, "kinetic_energy": "F 98%", "motion": "stretches Ba–F"}, {"frequency_cm-1": 250, "symmetry": "E′ (⊥ c)", "relative_intensity": 10, "raman_active": true, "kinetic_energy": "F 93%", "motion": "stretches Ba–F"}, {"frequency_cm-1": 250, "symmetry": "A″ (∥ c)", "relative_intensity": 0, "raman_active": false, "kinetic_energy": "F 96%", "motion": "stretches Ba–F"}, {"frequency_cm-1": 252, "symmetry": "E″", "relative_intensity": null, "raman_active": true, "kinetic_energy": "F 97%", "motion": "stretches Ba–F"}, {"frequency_cm-1": 259, "symmetry": "E′ (⊥ c)", "relative_intensity": 26, "raman_active": true, "kinetic_energy": "F 96%", "motion": "stretches Ba–F"}, {"frequency_cm-1": 298, "symmetry": "E′ (⊥ c)", "relative_intensity": 0, "raman_active": true, "kinetic_energy": "F 90%", "motion": "stretches Ba–F"}, {"frequency_cm-1": 312, "symmetry": "A′", "relative_intensity": null, "raman_active": true, "kinetic_energy": "F 94%", "motion": "stretches Ba–F"}, {"frequency_cm-1": 319, "symmetry": "E′ (⊥ c)", "relative_intensity": 18, "raman_active": true, "kinetic_energy": "F 90%", "motion": "stretches Ba–F"}, {"frequency_cm-1": 340, "symmetry": "A′", "relative_intensity": null, "raman_active": true, "kinetic_energy": "F 95%", "motion": "stretches Ba–F"}]}, "ground_state": {"method": "r²SCAN", "program": "dft", "energy_above_hull_meV_per_atom": 2, "magnetic_order": "none"}, "notes_on_the_results": {"notes": ["The Born charges, as means over directions and each element's atoms, are 2.64 for Ba, −1.19 for Cl and −1.34 for F."]}, "run_times": {"this_property": ["r²SCAN DFPT Γ-point phonons, permittivity and Born charges with their ground state (21 atoms, 54 k-points, further k-points of its own for the field's response): 71 s on 16 vCPUs (AMD EPYC)."]}}